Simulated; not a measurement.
{"formula": "Sr2MgIr4Sb3", "space_group": "P-4m2", "property": "plasma frequency and Fermi velocity", "method": {"name": "r²SCAN", "program": "The DFT code and BoltzTraP2 26.3.1", "known_error": "In our tests on 28 metals, its plasma frequencies missed the measured ones by 13% in the median and were mostly too high, most of all in the magnets Fe and FeSn, at 1.7 and 2.6 times the measured."}, "notes": ["BoltzTraP2 interpolated the bands from 1632 irreducible k-points. The sums over the Fermi surface are at 300 K, without spin–orbit coupling. The plasma frequency is Drude's, unscreened. All electrons are taken to have one mean free path λ, which isn't calculated. Correlations that make electrons heavier are left out."], "values": {"plasma_frequency_eV": 3.32, "rms_fermi_velocity_1e5_m_per_s": 3.52, "resistivity_times_mean_free_path_1e-16_ohm_m2": 19.8, "lowest_plasma_frequency_eV": 2.97, "highest_plasma_frequency_eV": 3.49, "resistivity_times_mean_free_path_along_best_axis_1e-16_ohm_m2": 17.2, "resistivity_times_mean_free_path_along_worst_axis_1e-16_ohm_m2": 27.9}, "structure": {"cell": {"a": 4.38, "c": 11.166}, "sites": [["Sr", "2g", 0, 0.5, 0.2477], ["Mg", "1a", 0, 0, 0], ["Ir", "1c", 0.5, 0.5, 0.5], ["Ir", "1d", 0, 0, 0.5], ["Ir", "2g", 0, 0.5, 0.8658], ["Sb", "1b", 0.5, 0.5, 0], ["Sb", "2g", 0, 0.5, 0.633]], "relaxed_in": "r²SCAN", "starting_structure": "a calculated one from the Alexandria database"}, "ground_state": {"method": "r²SCAN", "program": "dft", "energy_above_hull_meV_per_atom": 61, "magnetic_order": "none"}, "notes_on_the_results": {"notes": ["The plasma frequency is 3.49 eV in the ab plane and 2.97 along c, with a root mean square of 3.32. On their own k-mesh, these sums have 0.73 states per eV and atom at the Fermi level.", "The resistivity times λ is 17.2 × 10⁻¹⁶ Ω m² in the ab plane and 27.9 along c, with a harmonic mean of 19.8."]}, "run_times": {"this_property": ["r²SCAN single point with band energies (10 atoms, 200 k-points, bands at 50 k-points): 30 s on 4 vCPUs (AMD EPYC).", "r²SCAN single point with band energies, 9 runs (10 atoms, 200 k-points): from 17 s (bands at 105 k-points) to 55 s (bands at 594 k-points) on 16 vCPUs (AMD EPYC), summing to 5.2 min.", "BoltzTraP2, band interpolation and Boltzmann transport, 5 runs (10 atoms, 7 bands): from 3 s (50 irreducible k-points) to 17 s (1,632 irreducible k-points) on 4 vCPUs (Intel Xeon), summing to 31 s.", "Together these used 88 vCPU-minutes."]}}